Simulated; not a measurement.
{"formula": "K2TiCl6", "space_group": "Fm-3m", "property": "electric field gradients and quadrupole couplings", "method": {"name": "r²SCAN+rVV10", "program": "dft", "known_error": "In our tests on 74 crystals, 83 quadrupole couplings of various elements lay typically 10% from the measured ones, and within 25% four times in five, though small ones can be far off."}, "notes": ["The gradients are for atoms at rest. Vzz is the tensor's principal value of largest size. A coupling is the size of eQVzz/h, for the isotope's tabulated quadrupole moment Q (Stone, IAEA, INDC(NDS)-0833, 2021).", "The remaining notes are on the crystal's structure and ground state.", "The gap of a halide in r²SCAN+rVV10 is typically 25 to 35% too narrow, by our tests."], "values": {"sites": {"K": {"Vzz_1e21_V_per_m2": 0.0}, "Ti": {"Vzz_1e21_V_per_m2": 0.0}, "Cl": {"Vzz_1e21_V_per_m2": 7.04, "asymmetry": 0.0, "Vzz_axis": "along ⟨100⟩ (towards a neighbouring Ti)", "isotope": "35Cl", "quadrupole_coupling_size_MHz": 13.9, "highest_NQR_line_MHz": 6.95}}}, "structure": {"cell": {"a": 9.684}, "sites": [["K", "8c", 0.25, 0.25, 0.25], ["Ti", "4a", 0, 0, 0], ["Cl", "24e", 0.2417, 0, 0]], "relaxed_in": "r²SCAN+rVV10", "starting_structure": "a measured one from the Crystallography Open Database"}, "ground_state": {"method": "r²SCAN+rVV10", "program": "dft", "energy_above_hull_meV_per_atom": 0, "magnetic_order": "none"}, "notes_on_the_results": {"notes": ["Among the atoms of Cl, Vzz lies along 3 different directions.", "By Löwdin's projections, Cl's p orbital along the axis of Vzz holds 1.73 electrons, and the two across it 1.88 each on average. These counts move charge from anions to cations, so they compare only between sites with like neighbours, and to about 0.03 electron. In our tests an imbalance of under 0.2 electron followed the gradient poorly."]}, "run_times": {"this_property": ["r²SCAN+rVV10 single point with electric field gradients (9 atoms, 6×6×6 k-mesh): 9 s on 4 vCPUs (AMD EPYC).", "r²SCAN+rVV10 single point (9 atoms, 6×6×6 k-mesh): 10 s on 4 vCPUs (AMD EPYC).", "Together these used 76 vCPU-seconds."]}}